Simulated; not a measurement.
{"formula": "SI2O6", "space_group": "C2/c", "property": "point defect", "of": {"defect": "O vacancy", "site": ["O", "8f", 0.2159, 0.4902, 0.1417]}, "method": {"name": "DD-RSH-CAM supercell at one k-point, with the atoms held where r²SCAN+rVV10 left them after a search in PBEsol, and corrected for its size", "program": "VASP 6.6.1, with our DFT code for the band gap and the permittivities, and pydefect 0.10.1 for the correction", "known_error": "Seven anion vacancies' levels were 0.2 eV from measured ones on average."}, "notes": ["Charges from +2 to −2 were calculated, in a supercell of 54 atoms whose images lie 9.8 Å apart. There, at one mean-value k-point, away from Γ, VASP relaxed 14 defect structures with PBEsol, and then, with r²SCAN+rVV10, the best at each charge that the defect held. A relaxation stops, often at its first step in the second functional, once it is predicted to gain under 4 meV more in the first or 8 meV in the second, and that gain is counted. One that runs out of steps may have up to 50 meV left. The size correction (after Kumagai and Oba) uses a static permittivity of 4 to 47 by axis. Of three sites it is on the one that is lowest at a charge of +2, by 1.02 and 1.04 eV in PBEsol. Its other charges were started only there, and on another site its levels may differ.", "The remaining notes are on the crystal's structure and ground state.", "The gap in r²SCAN+rVV10 is typically 20 to 30% too narrow, by our tests."], "caution": "Some of these results are doubtful; see the notes after them.", "structure": {"cell": {"a": 15.198, "b": 4.681, "c": 9.826, "beta": 125.14}, "sites": [["S", "4e", 0, 0.1852, 0.25], ["I", "8f", 0.1635, 0.2898, 0.7531], ["O", "8f", 0.0215, 0.3615, 0.1471], ["O", "8f", 0.0947, 0.0025, 0.3686], ["O", "8f", 0.2159, 0.4902, 0.1417]], "relaxed_in": "r²SCAN+rVV10", "starting_structure": "a calculated one from the Materials Project"}, "values": {"host_band_gap_eV": 3.95, "stable_charges": [0, -1, -2], "transition_levels": [{"charges": "0/-1", "above_valence_band_eV": 2.46, "below_conduction_band_eV": 1.49}, {"charges": "-1/-2", "above_valence_band_eV": 3.13, "below_conduction_band_eV": 0.81}]}, "ground_state": {"method": "r²SCAN+rVV10", "program": "our DFT code", "energy_above_hull_meV_per_atom": 0, "magnetic_order": "none"}, "notes_on_the_results": {"notes": ["VASP then ran DD-RSH-CAM on three of the defect's structures and on the perfect cell, with the atoms held. Those are the states that were stable in r²SCAN or might become so, and the hybrid hasn't tested any other charge. The valence-band top is the perfect cell's highest level, moved by r²SCAN's step from its k-point to the true top, and the gap of 3.9 eV is DD-RSH-CAM's by our DFT code. These values leave out spin–orbit coupling, which narrows the ground state's gap by 0.10 eV. DD-RSH-CAM's share of exact exchange falls from 100% at short range to 21% at long range, which is the inverse of the crystal's electronic permittivity, and is half way between at 0.4 Å.", "As the Fermi level rises through the gap, the defect's charge goes from 0 to −1, then −2. (0/−1) lies 2.46 eV above the valence-band top and 1.49 eV below the conduction-band bottom. (−1/−2) lies 3.13 eV above the valence-band top and 0.81 eV below the conduction-band bottom. No positive state was found to be stable in the gap.", "Counting from the valence-band top, the study from r²SCAN+rVV10's energies, in HSE06's gap of 3.1 eV, has (0/−1) at 2.10 eV; (−1/−2) at 2.57 eV. That puts (0/−1) 0.99 eV and (−1/−2) 0.51 eV below HSE06's conduction-band bottom.", "At a charge of 0, its 2 nearest I (at first 1.98 Å away) move about 0.2 Å inwards. At a charge of −1, with one unpaired electron and 81% of the atoms' spin on two I, its 2 nearest I (at first 1.98 Å away) move about 0.2 Å inwards. At a charge of −2, its 2 nearest I (at first 1.98 Å away) move about 0.1 Å inwards.", "At a charge of −2, DD-RSH-CAM leaves a force of 1.0 eV/Å, net of any in the perfect cell, on an atom, so that state might gain up to some tenths of an eV by relaxing.", "In the study in r²SCAN, the last electron at a charge of −2 is bound hardly more deeply, if at all, than one that traps itself in the perfect crystal, which gains 0.66 eV with its self-interaction avoided. So it may belong or pass to the host, and that charge may not be stable. In our tests on nine oxides of Zn, Cd or main-group metals, DD-RSH-CAM's gap was always wider than the measured one, by 0.7 eV on average. So this gap may be too wide, and levels may lie nearer one edge or both than is given."]}, "run_times": {"this_property": ["Our DFT code, r²SCAN DFPT permittivity and Born charges with their ground state (18 atoms, 60 k-points, further k-points of its own for the field's response): 42 s on 16 vCPUs (AMD EPYC).", "Our DFT code, RPA@r²SCAN dielectric matrix at one q-point with its ground state (18 atoms, 3 k-points, 1,192 empty bands, 150 eV screening cutoff): 25 s on 16 vCPUs (AMD EPYC).", "Our DFT code, DD-RSH-CAM single point (18 atoms, 45 k-points): 2.4 min on 16 vCPUs (AMD EPYC).", "Our DFT code, DD-RSH-CAM's screened stand-in single point with band energies (18 atoms, 45 k-points, bands at 5 k-points): 2.6 min on 16 vCPUs (AMD EPYC).", "Our DFT code, r²SCAN single point (18 atoms, 40 k-points): 10 s on 4 vCPUs (AMD EPYC).", "Our DFT code, r²SCAN single point (18 atoms, 135 k-points): 12 s on 16 vCPUs (AMD EPYC).", "Our DFT code, r²SCAN single point with band energies (18 atoms, 40 k-points, bands at 86 k-points): 11 s on 16 vCPUs (AMD EPYC).", "Our DFT code, r²SCAN single point with band energies, 2 runs (18 atoms, 40 k-points): 13 s (bands at 18 k-points) and 17 s (bands at 26 k-points) on 4 vCPUs (AMD EPYC).", "Our DFT code, HSE06 single point with band energies (18 atoms, 45 k-points, bands at 5 k-points): 2.6 min on 16 vCPUs (AMD EPYC).", "Our DFT code, r²SCAN single point with band energies (18 atoms, 81 k-points, bands at 4 k-points): 16 s on 4 vCPUs (AMD EPYC).", "Our DFT code, r²SCAN DFPT Γ-point phonons, permittivity and Born charges with their ground state (18 atoms, 60 k-points, further k-points of its own for the field's response): 72 s on 16 vCPUs (AMD EPYC).", "Our DFT code, r²SCAN DFPT Γ-point phonons with their ground state (18 atoms, 225 k-points): 93 s on 16 vCPUs (AMD EPYC).", "pydefect, finite-size charge corrections, 15 runs: 2 to 4 s each on 4 vCPUs, summing to 43 s.", "Its runs, timed or not, include those on the perfect crystal, and the semilocal search for the defect's structures."]}}